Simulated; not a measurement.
{"title": "Diffusion of Bi through Cu, by vacancies", "series": ["Bi in elemental metals, on the host's site", "Guests in Cu, on the host's site"], "method": "Plane-wave PAW DFT in our DFT code, in a neutral periodic cell of the ideal crystal, of fixed size, at 0 K, with no zero-point energy or spin–orbit coupling. The learned potential PET-MAD-S 1.6 proposed starting structures, and gives none of the values. r²SCAN relaxed them with quicker settings: a 2×2×2 k-mesh, a smearing of 0.2 eV, coarser grids, larger cores for a host's late metals, and plane waves that fade out around 390 eV. r²SCAN's energies are single points at those structures, on a 6×6×6 mesh (interpolated from a coarser one) with that cutoff at 450 eV and a search for lower electronic and magnetic states, and are extrapolated from a smearing of 0.1 eV to none. PBEsol, RPBE and optB86b-vdW gave single points on the coarse mesh, with spin only where r²SCAN has moments and with those structures stretched to each one's own lattice, and take r²SCAN's correction for the mesh.", "search": "The potential found 3 forms and tried 20 paths between them. r²SCAN then made 4 relaxations, screened the saddles that could matter by single points, and made 4 climbing-image elastic bands, from bent starts. No saddle's vibrations were calculated. The search allows one vacancy, within 4.6 Å of the guest, and at most one host atom on a wrong site, so it leaves out clusters of vacancies. This is diffusion through the perfect lattice, while in a real film grain boundaries are often much faster.", "definitions": "The migration barrier is the highest saddle of the lowest path found on which the guest can travel without end, over the defect's lowest form. The pair has to travel as a whole, so the vacancy must also get round the guest, or leave it and come back. A binding energy is positive where the two attract. The activation energies are the highest saddle over the lone guest on its site, with and without the cost of making the vacancy, and hold at low temperature while few guests are paired. But where a vacancy costs less than the binding energy, most guests on these sites are paired in equilibrium, so the one with equilibrium vacancies counts from the pair, and equals the migration barrier. Clusters aren't allowed for. A guest that prefers another sort of site has to pay that difference too. A removed host atom joins the host. A relaxation volume is by how much the defect would swell a free crystal, and directions are on the conventional cell's three axes.", "known_errors": "Against measurements, the main method's activation energies were 7% off on average (0.23 eV, and at worst 32% too low, for Pt in Pt) for self-diffusion in 9 metals, and 6% off on average (0.22 eV, and at worst 17% too high, for Al in Zr) for 14 solutes in Ni, W, Ti and Zr. Differences between guests in one host were off by 0.28 eV, which is 74% of their mean size, and 10 of the 11 over 0.3 eV had the right sign. That misses our mark for the differences. The barrier wasn't checked apart from the other terms. In tests, a final mesh 1.6 times as dense moved 9 barriers by 0.01 eV on average (0.4% of their size, and 0.03 eV at most), and 21 vacancies' formation energies by 0.03 eV on average (1.4% of their size, and 0.13 eV at most). Cells of twice the size moved 14 barriers by 0.09 eV on average (3.0% of their size, and 0.39 eV at most), and 12 vacancies' formation energies by 0.07 eV on average (2.3% of their size, and 0.29 eV at most). VASP in our DFT code's place moved 7 barriers by 0.01 eV on average (0.3% of their size, and 0.02 eV at most), and 4 vacancies' formation energies by 0.01 eV on average (0.3% of their size, and 0.02 eV at most). The search can miss a lower path or form. Of 53 routes that a test searched again, twice as hard and with other potentials, 4 ended with a saddle or a resting form over 0.1 eV lower, and 2 with one that much higher, by up to 23% of the barrier. Binding energies are less sure in proportion. The denser mesh moved 7 of them by 0.03 eV on average (9% of their size, and 0.06 eV at most), and the larger cells moved 10 by 0.04 eV (10%, and 0.14 eV at most).", "host": {"name": "Cu", "structure": "face-centred cubic", "space_group": "Fm-3m (225)", "r²SCAN lattice constants, Å": [3.576, 3.576, 3.576], "r²SCAN bulk modulus, GPa": 162, "supercell": "108 sites, at least 10.73 Å from their images"}, "values": {"migration barrier, eV": {"r²SCAN": 0.92, "PBEsol": 0.93, "RPBE": 0.77, "optB86b-vdW": 0.84}, "vacancy's formation energy, eV": {"r²SCAN": 1.16, "PBEsol": 1.25, "RPBE": 0.96, "optB86b-vdW": 1.14}, "activation energy with equilibrium vacancies, eV": {"r²SCAN": 1.45, "PBEsol": 1.53, "RPBE": 1.21, "optB86b-vdW": 1.39}, "binding energy of the lowest pair, eV": {"r²SCAN": 0.63, "PBEsol": 0.65, "RPBE": 0.53, "optB86b-vdW": 0.59}, "activation energy at a fixed concentration of vacancies, eV": {"r²SCAN": 0.29, "PBEsol": 0.28, "RPBE": 0.24, "optB86b-vdW": 0.25}, "r²SCAN binding energy of a pair 4.38 Å apart, partly with the quicker settings, eV": 0.04, "the path's highest hop that moves the guest": {"in which": "the guest moves 1.92 Å", "its top over the lowest pair, eV": {"r²SCAN": 0.31, "PBEsol": 0.26, "RPBE": 0.24, "optB86b-vdW": 0.24}}, "directions": "That barrier is for travel in all three dimensions.", "agreement": "r²SCAN, PBEsol, RPBE and optB86b-vdW put the migration barrier from 0.77 to 0.93 eV, a spread of 17% of r²SCAN's value."}, "rates": {"about": "Each is log₁₀ of a rate in s⁻¹, as ν exp(−E/kT) with that functional's energy. ν is 3.5 THz, the frequency in a sine-shaped well of the limiting hop's r²SCAN height, length and mass. That leaves out the entropy and the number of equivalent hops, which can add two or more decades, and an error of 0.1 eV is 0.75 decades at 400 °C.", "one pair's passages over the highest saddle": {"100 °C": {"r²SCAN": 0.1, "PBEsol": 0.0, "RPBE": 2.2, "optB86b-vdW": 1.2}, "400 °C": {"r²SCAN": 5.6, "PBEsol": 5.6, "RPBE": 6.8, "optB86b-vdW": 6.3}, "800 °C": {"r²SCAN": 8.2, "PBEsol": 8.2, "RPBE": 8.9, "optB86b-vdW": 8.6}}, "one guest atom's, with equilibrium vacancies": {"100 °C": {"r²SCAN": -7.1, "PBEsol": -8.1, "RPBE": -3.8, "optB86b-vdW": -6.2}, "400 °C": {"r²SCAN": 1.7, "PBEsol": 1.1, "RPBE": 3.5, "optB86b-vdW": 2.1}, "800 °C": {"r²SCAN": 5.7, "PBEsol": 5.4, "RPBE": 6.9, "optB86b-vdW": 6.0}}}, "the lowest form, in r²SCAN": {"form": "The guest is on a site of Cu, 0.3 Å from its centre. Empty site: Cu (2.2 Å from the guest).", "guest's nearest atoms' distances, Å": {"Cu": [2.59, 2.59, 2.59, 2.59, 2.67, 2.67, 2.77, 2.77, 2.77, 2.77, 2.84, 3.35, 3.36]}, "guest's Bader charge, e": 0.19, "guest's Bader volume, Å³": 20.2, "guest's moment, μB": 0.0, "relaxation volume, Å³": 11.4, "atoms around the guest (x y z from it, Å)": "Cu 1.69 1.96 -0.23; Cu -0.23 1.95 1.69; Cu 1.69 -1.96 -0.23; Cu -0.23 -1.96 1.69; Cu 1.66 0.00 -2.09; Cu -2.09 0.00 1.66; Cu -2.06 1.84 -0.20; Cu -0.20 1.84 -2.06; Cu -2.06 -1.85 -0.20; Cu -0.20 -1.85 -2.06; Cu -2.01 0.00 -2.01; Cu 3.35 0.00 -0.20; Cu -0.20 0.00 3.35"}, "the highest saddle, in r²SCAN": {"on a hop in which": "an atom of Cu moves 2.38 Å", "that atom's nearest atoms' distances, Å": {"Cu": [2.33, 2.34, 2.35, 2.37, 2.69, 2.76, 2.79, 2.82]}, "guest's nearest atoms' distances, Å": {"Cu": [2.6, 2.6, 2.61, 2.63, 2.67, 2.68, 2.73, 2.74, 2.75, 2.75, 2.79, 3.05]}, "guest's Bader charge, e": 0.19, "guest's Bader volume, Å³": 19.4, "guest's moment, μB": 0.0, "relaxation volume, Å³": 13.3, "atoms around the guest (x y z from it, Å)": "Cu 1.76 1.91 -0.12; Cu -0.18 -1.93 1.74; Cu 1.74 -1.94 -0.18; Cu -0.30 1.96 1.73; Cu 1.73 0.00 -2.03; Cu -2.07 -0.02 1.70; Cu -0.13 1.84 -2.01; Cu -2.00 -1.87 -0.16; Cu -2.03 1.85 -0.18; Cu -0.14 -1.86 -2.02; Cu -1.96 -0.01 -1.99; Cu 1.64 0.80 2.44; Cu 3.42 0.00 -0.13; Cu -0.31 -0.04 3.46"}, "path": {"about": "Energies here are r²SCAN's with the quicker settings, over form A, which is the lowest with the final ones. These hops can be repeated without end, and each round advances the guest by 1.26 Å along [1 -1 0] on average.", "forms": {"A": {"energy, eV": 0.0, "form": "The guest is on a site of Cu, 0.3 Å from its centre. Empty site: Cu (2.2 Å from the guest)."}, "B": {"energy, eV": 0.59, "form": "The guest is on a site of Cu, 0.03 Å from its centre. Empty site: Cu (4.4 Å from the guest)."}}, "hops": [{"from": "A", "to": "B", "in which": "an atom of Cu moves 2.38 Å", "top, eV": 0.94}, {"from": "B", "to": "A", "in which": "an atom of Cu moves 2.38 Å", "top, eV": 0.94}, {"from": "A", "to": "A", "in which": "the guest moves 1.92 Å", "top, eV": 0.36}]}, "run_times": ["r²SCAN relaxation of the perfect supercell, in our DFT code (108 atoms): 44 s on 16 vCPUs (AMD EPYC).", "r²SCAN single points at the full cutoff, on the fine mesh with a search for lower electronic states, and on the coarse mesh, in our DFT code, 2 runs (107 to 108 atoms): 1,028 to 1,082 s each on 16 vCPUs (AMD EPYC).", "single points in PBEsol, RPBE, optB86b-vdW, in our DFT code, 2 runs (107 to 108 atoms): 155 to 160 s each on 8 vCPUs (AMD EPYC).", "relaxations of a reference crystal or molecule in each functional, in our DFT code, 4 runs (1 to 6 atoms): 7 to 60 s each on 8 vCPUs (AMD EPYC).", "a search for forms and paths with the learned potential PET-MAD-S 1.6, which only proposes structures (107 atoms): 290 s on 8 vCPUs (AMD EPYC).", "a stretch of the search for the lowest path, which is many r²SCAN relaxations and elastic bands, in our DFT code (107 atoms): 48 s on one H100.", "r²SCAN single points at the full cutoff, on the fine mesh with a search for lower electronic states, and on the coarse mesh, in our DFT code, 5 runs (107 to 108 atoms): 36 to 51 s each on one H100.", "single points in PBEsol, RPBE, optB86b-vdW, in our DFT code, 2 runs (107 to 108 atoms): 13 to 22 s each on one H100.", "a search for single sites' forms with the learned potential PET-MAD-S 1.6, which only proposes structures, 2 runs (107 to 108 atoms): 92 to 131 s each on 4 vCPUs (AMD EPYC).", "r²SCAN relaxations of one site, in our DFT code, 2 runs (107 to 108 atoms): 48 to 73 s each on 8 vCPUs (AMD EPYC, AMD EPYC 9755)."]}